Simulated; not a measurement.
{"formula": "PdCu5Au4", "space_group": "P4/mmm", "property": "relaxed structure and formation energy", "method": {"name": "r²SCAN", "program": "dft", "known_error": "On alloys and other crystals with few anions or none in our tests, it missed measured formation enthalpies by 0.05 eV per atom and volumes by 1.5% on average. Its competing phases and elements may have used any of our builds. Put on one zero, their energies agreed within 0.13 meV per atom in nine of ten, but about one magnetic run in fifty ended in another state."}, "notes": ["DFT took every step of the relaxation. No distortion of lower symmetry was looked for, except any that an order of spins or orbitals brings, so the crystal may be unstable against one.", "The values with spin–orbit coupling rest on a further run, with no atom moved. All the others leave it out.", "The hull is built from a list of measured and predicted phases of these elements, in the same method. Most of those were relaxed by a learned potential and then loosely by DFT, which in a few left the potential's cell as it was.", "In our tests the cohesive energies of 22 transition metals missed by 0.4 eV per atom on average, and a compound carries its elements' errors in proportion.", "The states at the Fermi level are averaged over about 0.1 eV.", "A label such as Cu1 counts that element's sites, in the structure's order.", "The formation energy is relative to fcc Pd (ferromagnetic in r²SCAN, unlike the real metal; the moments lower that metal by about 10 meV per Pd atom), fcc Cu and fcc Au.", "Our list of phases has no other structure of this formula, so none was compared."], "structure": {"cell": {"a": 2.876, "c": 17.228}, "sites": [["Pd", "1a", 0, 0, 0], ["Cu", "1d", 0.5, 0.5, 0.5], ["Cu", "2h", 0.5, 0.5, 0.0934], ["Cu", "2h", 0.5, 0.5, 0.2961], ["Au", "2g", 0, 0, 0.194], ["Au", "2g", 0, 0, 0.3981]], "relaxed_in": "r²SCAN", "before_relaxation": {"source": "a calculated one from the Alexandria database", "space_group": "P4/mmm", "cell": {"a": 3.057, "c": 15.802}, "sites": [["Pd", "1a", 0, 0, 0], ["Cu", "1d", 0.5, 0.5, 0.5], ["Cu", "2h", 0.5, 0.5, 0.0937], ["Cu", "2h", 0.5, 0.5, 0.2959], ["Au", "2g", 0, 0, 0.1939], ["Au", "2g", 0, 0, 0.3977]]}}, "values": {"formation_energy_eV_per_atom": -0.076, "energy_above_hull_meV_per_atom": 17, "cohesive_energy_eV_per_atom": 3.8, "band_gap_eV": 0.0, "states_at_fermi_level_per_eV_per_atom": 0.27, "unenhanced_sommerfeld_coefficient_mJ_per_K2_per_mol_of_atoms": 0.64, "density_g_per_cm3": 14.12, "volume_Å3_per_atom": 14.25, "magnetic_order": "none", "formation_energy_with_spin_orbit_eV_per_atom": -0.086, "band_gap_with_spin_orbit_eV": 0.0, "states_at_fermi_level_with_spin_orbit_per_eV_per_atom": 0.28, "dimensions_of_bonding": 3, "is_polar": false, "nearest_neighbours_Å": {"Pd–Cu": 2.59, "Cu–Au": 2.67}, "neighbours": {"Pd": "8 Cu at 2.59 Å and 4 Pd at 2.88 Å [distorted cuboctahedron]", "Cu1": "8 Au at 2.69 Å and 4 Cu at 2.88 Å [cuboctahedron]", "Cu2": "4 Pd at 2.59 Å, 4 Au at 2.67 Å and 4 Cu at 2.88 Å", "Cu3": "8 Au at 2.69 Å and 4 Cu at 2.88 Å [cuboctahedron]", "Au1": "8 Cu (4 at 2.67 and 4 at 2.69 Å) and 4 Au at 2.88 Å [cuboctahedron]", "Au2": "8 Cu at 2.69 Å and 4 Au at 2.88 Å [cuboctahedron]"}, "shortest_distances_of_other_pairs_Å": {"Pd–Au": 3.34}, "lowest_mixture_of_other_formulas": [{"formula": "PdCu6Au5", "space_group": "Immm", "share_of_atoms": 0.8, "formation_energy_eV_per_atom": -0.088, "structure_is_from": "Alexandria"}, {"formula": "PdCu3Au2", "space_group": "P4/nmm", "share_of_atoms": 0.2, "formation_energy_eV_per_atom": -0.115, "structure_is_from": "our own calculations"}], "energy_above_that_mixture_meV_per_atom": 17}, "notes_on_the_results": {"notes": ["No lower state came from starting with parallel spins."]}, "run_times": {"relaxation_and_ground_state": ["The learned potential PET-MAD, first guess at the structure, which DFT may not use (10 atoms): 9 s on 4 vCPUs (Intel Xeon).", "r²SCAN single point, 10 runs (10 atoms): from 11 s (288 k-points, light settings) to 22 s (576 k-points) on 4 vCPUs (AMD EPYC), summing to 2.8 min.", "r²SCAN relaxation, 3 runs (10 atoms): from 10 s (324 k-points, 5 steps) to 18 s (576 k-points, 7 steps) on 16 vCPUs (AMD EPYC), summing to 40 s.", "r²SCAN relaxation, 2 runs (10 atoms, 98 k-points): 11 s (2 steps) and 22 s (10 steps) on 4 vCPUs (AMD EPYC).", "r²SCAN single point with band energies (10 atoms, 392 k-points, bands at 175 k-points): 17 s on 16 vCPUs (AMD EPYC).", "r²SCAN single point with density of states (10 atoms, 162 k-points, 1,296-point k-mesh for the density of states): 25 s on 4 vCPUs (AMD EPYC).", "r²SCAN+SOC single point with density of states (10 atoms, 162 k-points, 1,296-point k-mesh for the density of states): 28 s on 16 vCPUs (AMD EPYC).", "Together these used 38 vCPU-minutes."]}}